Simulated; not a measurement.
{"formula": "MnTiSb2O8", "space_group": "Cmmm", "property": "altermagnetism and spin splitting", "method": {"name": "r²SCAN+U (U = 1.7 eV on Mn and 1.4 eV on Ti)", "program": "dft", "known_error": "Its classing of a given order agreed with a second analysis for all 137 antiferromagnets in our tests, so it is as sure as the calculated order and structure."}, "notes": ["These values belong to the calculated collinear order, which may well not be the real one, and another order would have others.", "In the calculated order, spins are opposed in half of the Mn–Mn pairs at 4.71 Å and in all at 6.21 Å. The real crystal's pattern can be another.", "The values leave out spin–orbit coupling.", "The remaining notes are on the crystal's structure and ground state.", "In our tests on oxides of divalent Mn or Ni, the gap in r²SCAN with a U was mostly too narrow, by up to 1.8 eV.", "r²SCAN+U can choose the wrong magnetic order, or give one to a crystal that really has none."], "structure": {"cell": {"a": 6.527, "b": 6.781, "c": 6.213}, "sites": [["Mn", "2a", 0, 0, 0], ["Ti", "2d", 0, 0, 0.5], ["Sb", "4l", 0, 0.5, 0.2507], ["O", "4i", 0, 0.3141, 0], ["O", "4j", 0, 0.3044, 0.5], ["O", "8o", 0.2008, 0, 0.2716]], "relaxed_in": "r²SCAN+U (U = 1.7 eV on Mn and 1.4 eV on Ti)", "starting_structure": "a calculated one from the Alexandria database"}, "values": {"is_altermagnet": false, "largest_spin_moment_within_a_sphere_μB": 4.19}, "ground_state": {"method": "r²SCAN+U", "program": "dft", "energy_above_hull_meV_per_atom": 23, "magnetic_order": "antiferromagnetic"}, "notes_on_the_results": {"notes": ["It isn't an altermagnet, since a translation takes one spin's atoms to the other's, which makes the two spins' bands the same at every k-point. None of the orders that were searched is one."]}}